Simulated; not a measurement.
{"formula": "AuIrS2", "space_group": "R-3m", "property": "Mössbauer parameters", "of": {"nucleus": "193Ir"}, "method": {"name": "r²SCAN", "program": "dft", "known_error": "These runs use's own PAW data, which differ from the ground state's."}, "notes": ["Spin–orbit coupling is left out, which can move the gradients at and beside Au and Ir. In our tests it moved some heavy elements' by next to nothing, and Bi's in Bi₂Se₃ by over half.", "The remaining notes are on the crystal's structure and ground state.", "The gap in r²SCAN is typically 20 to 30% too narrow, by our tests."], "values": {"sites": {"Ir": {"isomer_shift_mm_per_s": -0.42, "quadrupole_splitting_mm_per_s": 2.24, "Vzz_1e21_V_per_m2": 14.5, "asymmetry": 0, "Vzz_axis": "along c"}}}, "structure": {"cell": {"a": 3.581, "c": 20.761}, "sites": [["Au", "3a", 0, 0, 0], ["Ir", "3b", 0, 0, 0.5], ["S", "6c", 0, 0, 0.1109]], "relaxed_in": "r²SCAN", "starting_structure": "a guess, made by putting other elements into a known structure and scaling its cell"}, "ground_state": {"method": "r²SCAN", "program": "dft", "energy_above_hull_meV_per_atom": 0, "magnetic_order": "none"}, "notes_on_the_results": {"notes": ["The parameters are for atoms at rest. Velocities are for the γ ray of 73 keV. The splitting has the sign of eQVzz, for the ground level's tabulated quadrupole moment Q of +751 mb (Stone, IAEA, INDC(NDS)-0833, 2021).", "By Löwdin's projections in the DFT code, Ir's d orbitals hold 7.86 electrons, and dxy + dx²−y² − (dxz + dyz)/2 − dz² is −0.03, with z along the axis of Vzz. These counts move charge from anions to cations, so they compare only between sites with like neighbours, and to about 0.03 electron. A positive imbalance makes Vzz more positive, but uneven p orbitals, which aren't counted, often outweigh it.", "The isomer shift is against Ir metal, from the density at the nucleus by a straight line that is fitted to the measured shifts of 7 sites. So few sites make the known error itself unsure, and five of them are complex ions, which we calculated in salts of our own choice.", "The remaining notes are on the crystal's structure and ground state.", "The crystal's relaxation began in space group P2_1/m with 8 atoms in the primitive cell, and ended within 0.03 Å of the higher symmetry of space group R-3m."]}, "run_times": {"this_property": ["r²SCAN single point with electric field gradients (4 atoms, 578 k-points): 7 s on 4 vCPUs (Intel Xeon).", "r²SCAN single point (4 atoms, 578 k-points): 10 s on 4 vCPUs (Intel Xeon).", "Together these used 68 vCPU-seconds."]}}